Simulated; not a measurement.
{"material": "Ru on InAlAs₂(001)", "family": "semiconductors under one contact", "design": {"semiconductor": "InAlAs2", "face": "(001)", "contact": "Ru"}, "name": "Ru on InAlAs₂(001)", "semiconductor": "InAlAs2", "semiconductor_face": "(001)", "contact": "Ru", "contact_structure": "hcp", "contact_space_group": "P6_3/mmc", "spin": "none, so any magnetic order is left out", "terminating_element": null, "segregated_element": null, "method": "Periodic cells of alternating semiconductor and contact, each with two interfaces and its own orientation of the contact, which takes the strain. The learned potential PET-MAD chose each cell's endings and arrangement. Our DFT code then relaxed all but the semiconductor's middle in r²SCAN (PAW, 480 eV). A barrier joins r²SCAN's Fermi level to the bulk's HSE06 band edges through the electrostatic potential in that middle, with spin–orbit coupling in the valence edge. It and the interface energy are means of the cell's two interfaces. The interface energy is against the bulk semiconductor and the strained contact, whose strain energy is the learned potential's, at the chemical potentials given, which are in the middle of any range that is left free, and against the pure element for any added atoms. That with no reservoir has each cell at the potentials that favour it least, of those that the two crystals allow with the difference between the two mixed elements held as given. A relaxation has settled once its forces are under 0.12 eV/Å and the next step promises under 0.03 eV, or once they are under 0.35 eV/Å and two steps have gained under 0.03 eV.", "check_against_measurements": {"summary": "The calculated electron barriers were compared with 84 published values, for cleanly laid metals and a few silicides on 16 semiconductors, and their difference between two semiconductors under one contact was 0.42 eV off (root mean square), or 0.38 eV without two partly finished cases. Diamond, SiC, GaN and ZnO were then set aside, as their barriers had been 0.6 to 1.2 eV off in separate checks of changing the contact, and on the other eleven it was 0.30 eV off, against 0.58 eV for predicting none, with barriers that were 0.16 eV too low on average, and nearly 0.4 eV on ZnS, ZnTe and CdTe. The difference between two contacts on one III–V crystal was worse than predicting none, and so was that between two nitrides or other such compounds on Si or Ge. On Ge, counting a later comparison, six of the seven contacts that were calculated under 0.35 eV measure 0.49 to 0.60. The ordered alloys, InAs, GaSb, AlSb, AlP, BP, BAs, BeTe, CdSe, the polar faces of CdS, compound contacts on any of these but Si and Ge, hole barriers, interface energies and the effect of changing the face are unchecked.", "properties": {"electron barrier": {"bar": "missed, with an error in a change of 0.42 eV, against a bar of 0.40 and 1.50 for predicting no change, once two partly finished cases are counted", "least_change_taken_as_resolved": "0.45 eV"}}, "failed": {"a barrier's change between two contacts on one III–V crystal": "an error in a change of 0.22 eV, against a bar of 0.40 and 0.17 for predicting no change", "a barrier's change between two nitrides or other such compounds on Si or Ge": "an error in a change of 0.36 eV, against a bar of 0.40 and 0.26 for predicting no change"}}, "notes": ["with one cell, the barrier is that of the arrangement found, and another search could give a different one", "arsenic's chemical potential is against its layers as r²SCAN relaxed them, which lie much further apart than in grey arsenic", "every interface is clean and at 0 K; the search lets the outer 3 to 4 Å of each crystal mix, which for a reactive metal can take up most or all of the contact, as that may be only 11 Å thick", "the search is short and can miss the lowest arrangement, and the barriers have no image lowering or band bending", "the k-mesh is shifted to leave out the zone's centre, so states at a band's very edge aren't sampled; a negative barrier means that the Fermi level lies in the band, and its size is rough", "VASP supplied the band edges' small steps from the k-mesh to the true extrema, and the spin–orbit shift", "the two mixed elements' chemical potentials differ as the energies of formation of InAs and AlAs do, or as nearly as the contact allows", "InAlAs₂ is an ordered crystal, which stands for the alloy with equal parts"], "caution": "Some of these results are doubtful; see the notes after them.", "electron_barrier_eV": 0.66, "hole_barrier_eV": 0.7, "hse06_band_gap_eV": 1.36, "interface_energy_J_per_m2": 0.98, "interface_energy_with_no_reservoir_J_per_m2": 1.03, "values_are": "means over the cells", "cells_without_a_result": 0, "barrier_standard_error_eV": 0.14, "barrier_standard_error_is": "from the 0.14 eV by which such a contact's cells usually scatter", "chemical_potentials_against_the_elements_eV": {"In": -0.37, "Al": -0.85, "As": -0.37, "Ru": 0.0}, "cells": [{"contact_face": "(10-10)", "contact_strains_percent": [2.5, -2.5], "area_angstrom2": 69.1, "formula": "Al22As37In16Ru72", "electron_barrier_eV": 0.66, "hole_barrier_eV": 0.7, "interface_energy_J_per_m2": 0.98, "k_mesh": [4, 4, 1], "largest_force_eV_per_angstrom": 0.022, "relaxation_settled": true, "thickest_mixed_layer_angstrom": 0.7, "contact_atoms": 72, "contact_atoms_over_3.6_angstrom_from_the_semiconductors": 39, "structure_from_the_learned_potential": {"lattice_angstrom": [[8.311, 0.0, 0.0], [0.0, 8.311, 0.0], [-3.805, -2.096, 40.02]], "species": ["Ru", "Ru", "Ru", "Ru", "Ru", "Ru", "Ru", "Ru", "Ru", "Ru", "Ru", "Ru", "Ru", "Ru", "Ru", "Ru", "Ru", "Al", "As", "As", "Al", "Al", "Al", "Ru", "As", "As", "As", "In", "In", "In", "In", "As", "As", "As", "As", "Al", "Al", "Al", "Al", "As", "As", "As", "As", "In", "In", "In", "In", "As", "As", "As", "As", "Al", "Al", "Al", "Al", "As", "As", "As", "As", "In", "In", "In", "In", "As", "As", "As", "As", "Al", "Al", "Al", "Al", "As", "As", "As", "As", "In", "In", "In", "In", "As", "As", "As", "As", "Al", "Al", "Al", "Al", "Al", "Al", "As", "As", "Ru", "Ru", "As", "As", "Ru", "Ru", "Ru", "Ru", "Ru", "Ru", "Ru", "Ru", "Ru", "Ru", "Ru", "Ru", "Ru", "Ru", "Ru", "Ru", "Ru", "Ru", "Ru", "Ru", "Ru", "Ru", "Ru", "Ru", "Ru", "Ru", "Ru", "Ru", "Ru", "Ru", "Ru", "Ru", "Ru", "Ru", "Ru", "Ru", "Ru", "Ru", "Ru", "Ru", "Ru", "Ru", "Ru", "Ru", "Ru", "Ru", "Ru", "Ru", "Ru", "Ru", "Ru", "Ru"], "cartesian_positions_angstrom": [[4.479, 4.167, -16.22], [7.299, 4.166, -16.187], [4.528, 0.01, -16.149], [1.741, 0.01, -16.146], [7.2, 0.011, -16.135], [1.71, 4.166, -16.113], [3.126, 6.247, -15.488], [3.126, 2.084, -15.489], [0.314, 6.276, -15.464], [0.314, 2.055, -15.464], [5.88, 6.156, -15.391], [5.88, 2.176, -15.391], [5.872, 8.32, -13.849], [3.153, 4.163, -13.792], [0.359, 4.166, -13.764], [3.151, 8.32, -13.767], [0.311, 0.009, -13.418], [1.714, 2.078, -13.32], [4.509, 6.217, -13.288], [4.508, 2.11, -13.289], [1.715, 6.257, -13.318], [7.278, 2.142, -13.212], [7.278, 6.19, -13.211], [5.869, 4.165, -12.686], [1.769, 4.161, -11.68], [6.889, 8.319, -11.594], [1.992, 8.318, -11.589], [6.293, 5.765, -10.444], [6.292, 2.564, -10.445], [2.051, 6.201, -9.939], [2.054, 2.122, -9.938], [4.309, 6.215, -8.663], [4.312, 2.104, -8.662], [8.176, 2.144, -8.562], [8.174, 6.183, -8.561], [-0.071, 0.009, -7.278], [0.014, 4.163, -7.17], [4.192, 8.315, -7.304], [4.2, 4.16, -7.265], [6.21, 0.0, -5.888], [6.236, 4.156, -5.871], [2.068, 0.001, -5.974], [2.126, 4.156, -5.905], [6.233, 6.233, -4.298], [6.233, 2.078, -4.298], [2.078, 6.233, -4.298], [2.078, 2.078, -4.298], [0.0, 6.233, -2.695], [0.0, 2.078, -2.695], [4.156, 6.233, -2.695], [4.156, 2.078, -2.695], [0.0, 0.0, -1.348], [0.0, 4.156, -1.348], [4.156, 8.311, -1.348], [4.156, 4.156, -1.348], [6.233, 0.0, 0.0], [6.233, 4.156, 0.0], [2.078, 0.0, 0.0], [2.078, 4.156, 0.0], [6.233, 6.233, 1.603], [6.233, 2.078, 1.603], [2.078, 6.233, 1.603], [2.078, 2.078, 1.603], [0.0, 6.233, 3.206], [0.0, 2.078, 3.206], [4.156, 6.233, 3.206], [4.156, 2.078, 3.206], [0.0, 0.0, 4.554], [0.0, 4.156, 4.554], [4.156, 8.311, 4.554], [4.156, 4.156, 4.554], [6.233, -0.006, 5.867], [6.233, 4.15, 5.867], [2.078, -0.006, 5.946], [2.078, 4.15, 5.946], [6.23, 6.228, 7.441], [6.233, 2.072, 7.44], [2.075, 6.228, 7.569], [2.076, 2.072, 7.569], [8.248, 6.22, 9.107], [4.216, 2.065, 9.105], [4.216, 6.22, 9.13], [8.248, 2.064, 9.13], [4.621, 0.005, 10.468], [7.837, 8.28, 10.468], [7.837, 4.159, 10.468], [4.619, 4.125, 10.47], [4.804, 6.224, 12.296], [7.651, 2.067, 12.297], [2.164, 6.22, 12.337], [1.982, 2.065, 12.339], [6.228, 8.299, 12.422], [6.226, 4.144, 12.424], [7.537, 6.219, 12.486], [4.918, 2.064, 12.485], [0.699, 4.203, 12.811], [0.7, 8.238, 12.812], [3.445, 4.085, 12.813], [3.445, 0.049, 12.813], [6.195, 6.226, 14.494], [6.259, 2.07, 14.494], [0.69, 2.069, 14.523], [3.453, 6.225, 14.523], [3.452, 2.069, 14.558], [0.691, 6.224, 14.558], [4.838, 4.155, 15.224], [7.618, 4.138, 15.226], [7.618, 8.311, 15.226], [4.837, 8.294, 15.226], [2.071, 8.302, 15.25], [2.071, 4.147, 15.25], [4.861, 2.069, 16.815], [4.846, 6.224, 16.84], [2.063, 2.068, 16.833], [2.082, 6.224, 16.832], [7.612, 2.068, 16.84], [7.597, 6.224, 16.816], [3.475, 4.143, 17.57], [3.476, 8.306, 17.57], [0.672, 4.15, 17.573], [0.671, 8.299, 17.573], [6.23, 4.148, 17.591], [6.23, 8.302, 17.591], [3.466, 2.07, 19.148], [3.462, 6.225, 19.153], [0.686, 2.069, 19.159], [0.682, 6.225, 19.155], [6.231, 2.07, 19.167], [6.23, 6.225, 19.174], [2.077, 4.151, 19.916], [2.077, 8.299, 19.917], [7.618, 4.146, 19.944], [7.618, 8.304, 19.944], [4.842, 4.143, 19.934], [4.842, 8.307, 19.934], [2.079, 2.07, 21.48], [2.094, 6.225, 21.495], [7.634, 2.07, 21.519], [7.594, 6.225, 21.513], [4.825, 2.07, 21.517], [4.853, 6.226, 21.502], [0.705, 4.16, 22.263], [0.705, 8.29, 22.263], [6.218, 4.143, 22.283], [6.218, 8.306, 22.283], [3.459, 4.155, 22.262], [3.459, 8.295, 22.263]]}, "structure_relaxed_in_r2scan": {"lattice_angstrom": [[8.311, 0.0, 0.0], [0.0, 8.311, 0.0], [-3.807, -2.095, 40.043]], "species": ["Ru", "Ru", "Ru", "Ru", "Ru", "Ru", "Ru", "Ru", "Ru", "Ru", "Ru", "Ru", "Ru", "Ru", "Ru", "Ru", "Ru", "Al", "As", "As", "Al", "Al", "Al", "Ru", "As", "As", "As", "In", "In", "In", "In", "As", "As", "As", "As", "Al", "Al", "Al", "Al", "As", "As", "As", "As", "In", "In", "In", "In", "As", "As", "As", "As", "Al", "Al", "Al", "Al", "As", "As", "As", "As", "In", "In", "In", "In", "As", "As", "As", "As", "Al", "Al", "Al", "Al", "As", "As", "As", "As", "In", "In", "In", "In", "As", "As", "As", "As", "Al", "Al", "Al", "Al", "Al", "Al", "As", "As", "Ru", "Ru", "As", "As", "Ru", "Ru", "Ru", "Ru", "Ru", "Ru", "Ru", "Ru", "Ru", "Ru", "Ru", "Ru", "Ru", "Ru", "Ru", "Ru", "Ru", "Ru", "Ru", "Ru", "Ru", "Ru", "Ru", "Ru", "Ru", "Ru", "Ru", "Ru", "Ru", "Ru", "Ru", "Ru", "Ru", "Ru", "Ru", "Ru", "Ru", "Ru", "Ru", "Ru", "Ru", "Ru", "Ru", "Ru", "Ru", "Ru", "Ru", "Ru", "Ru", "Ru", "Ru", "Ru"], "cartesian_positions_angstrom": [[4.45, 4.163, -16.25], [7.314, 4.163, -16.216], [4.526, 0.008, -16.186], [1.736, 0.008, -16.198], [7.189, 0.008, -16.164], [1.704, 4.163, -16.133], [3.117, 6.253, -15.515], [3.117, 2.073, -15.515], [0.316, 6.282, -15.481], [0.316, 2.044, -15.481], [5.881, 6.157, -15.422], [5.881, 2.169, -15.421], [5.857, 8.318, -13.895], [3.153, 4.163, -13.821], [0.368, 4.163, -13.773], [3.163, 8.319, -13.771], [0.288, 0.007, -13.389], [1.726, 2.059, -13.369], [4.555, 6.199, -13.316], [4.555, 2.126, -13.316], [1.726, 6.266, -13.369], [7.269, 2.158, -13.242], [7.269, 6.167, -13.242], [5.865, 4.162, -12.641], [1.799, 4.161, -11.709], [6.824, 8.317, -11.628], [1.986, 8.316, -11.603], [6.276, 5.784, -10.46], [6.275, 2.538, -10.46], [2.061, 6.187, -9.949], [2.061, 2.134, -9.949], [4.306, 6.214, -8.654], [4.305, 2.102, -8.654], [8.174, 2.131, -8.578], [8.174, 6.186, -8.577], [-0.06, 0.003, -7.274], [0.014, 4.158, -7.183], [4.194, 8.314, -7.298], [4.192, 4.158, -7.258], [6.217, 0.0, -5.882], [6.236, 4.156, -5.867], [2.073, 0.001, -5.959], [2.118, 4.156, -5.895], [6.233, 6.233, -4.298], [6.233, 2.078, -4.298], [2.078, 6.233, -4.298], [2.078, 2.078, -4.298], [0.0, 6.233, -2.695], [0.0, 2.078, -2.695], [4.156, 6.233, -2.695], [4.156, 2.078, -2.695], [0.0, 0.0, -1.348], [0.0, 4.156, -1.348], [4.156, 8.311, -1.348], [4.156, 4.156, -1.348], [6.233, 0.0, 0.0], [6.233, 4.156, 0.0], [2.078, 0.0, 0.0], [2.078, 4.156, 0.0], [6.233, 6.233, 1.603], [6.233, 2.078, 1.603], [2.078, 6.233, 1.603], [2.078, 2.078, 1.603], [0.0, 6.233, 3.206], [0.0, 2.078, 3.206], [4.156, 6.233, 3.206], [4.156, 2.078, 3.206], [0.0, 0.0, 4.554], [0.0, 4.156, 4.554], [4.156, 8.311, 4.554], [4.156, 4.156, 4.554], [6.233, -0.004, 5.873], [6.233, 4.152, 5.873], [2.078, -0.004, 5.941], [2.078, 4.152, 5.941], [6.233, 6.23, 7.456], [6.228, 2.074, 7.454], [2.084, 6.23, 7.565], [2.065, 2.074, 7.565], [8.26, 6.226, 9.105], [4.201, 2.071, 9.105], [4.214, 6.226, 9.138], [8.246, 2.071, 9.136], [4.628, 0.021, 10.495], [7.835, 8.275, 10.494], [7.835, 4.176, 10.494], [4.628, 4.119, 10.495], [4.814, 6.225, 12.355], [7.647, 2.069, 12.353], [2.192, 6.224, 12.33], [1.954, 2.069, 12.325], [6.229, 8.302, 12.441], [6.229, 4.147, 12.441], [7.536, 6.224, 12.528], [4.925, 2.069, 12.528], [0.714, 4.214, 12.818], [0.714, 8.235, 12.818], [3.435, 4.077, 12.825], [3.435, 0.061, 12.825], [6.204, 6.224, 14.536], [6.26, 2.069, 14.534], [0.684, 2.069, 14.546], [3.461, 6.224, 14.546], [3.447, 2.069, 14.588], [0.701, 6.224, 14.585], [4.824, 4.156, 15.248], [7.634, 4.137, 15.249], [7.634, 8.311, 15.249], [4.824, 8.293, 15.248], [2.072, 8.301, 15.273], [2.072, 4.147, 15.273], [4.857, 2.069, 16.813], [4.846, 6.224, 16.834], [2.066, 2.068, 16.837], [2.079, 6.224, 16.84], [7.609, 2.068, 16.837], [7.6, 6.224, 16.814], [3.471, 4.143, 17.574], [3.471, 8.305, 17.574], [0.674, 4.148, 17.575], [0.674, 8.3, 17.575], [6.228, 4.149, 17.584], [6.228, 8.3, 17.584], [3.457, 2.068, 19.155], [3.452, 6.224, 19.156], [0.684, 2.068, 19.162], [0.687, 6.224, 19.152], [6.224, 2.068, 19.167], [6.232, 6.224, 19.177], [2.074, 4.15, 19.936], [2.074, 8.298, 19.936], [7.613, 4.147, 19.951], [7.613, 8.301, 19.952], [4.838, 4.141, 19.945], [4.838, 8.307, 19.945], [2.075, 2.068, 21.501], [2.083, 6.224, 21.5], [7.626, 2.068, 21.521], [7.6, 6.224, 21.52], [4.825, 2.068, 21.524], [4.847, 6.224, 21.516], [0.705, 4.147, 22.268], [0.705, 8.301, 22.268], [6.221, 4.145, 22.299], [6.221, 8.302, 22.299], [3.449, 4.154, 22.273], [3.449, 8.294, 22.273]]}}], "notes_on_the_results": {"notes": ["along (001) this ordered alloy is a stack of pure planes, and the search tried only three of each face's four endings, so which parent compound's layer meets the contact, and a surplus of up to a plane, may come from that limit or from only a slight preference"]}, "run_times": ["structure search with the learned potential PET-MAD, 4 runs (147 to 220 atoms): 628 to 1,066 s each on 16 vCPUs (AMD EPYC, Intel Xeon).", "r²SCAN relaxation in our DFT code (147 atoms): 529 s on 16 vCPUs (Intel Xeon).", "r²SCAN single point in our DFT code (147 atoms): 3,374 s on 16 vCPUs (Intel Xeon)."]}